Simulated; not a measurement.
{"formula": "LaScCu2Si2", "space_group": "P-3m1", "property": "surface energy and work function", "of": {"face": "(1 0 -1 2)", "termination": "Si, with Cu at 0.50 Å beneath it as cut"}, "method": {"name": "r²SCAN on a slab", "program": "dft", "known_error": "In our r²SCAN tests, work functions were 0.2 eV too low on average and up to 0.7 (37 faces of 16 crystals), and five elements' mean surface energies within 21% of measurement; compounds' are untested."}, "notes": ["The surface stress is rough: in our test on one face of a metal, it went from 0.8 to 1.9 N/m with the mesh and the thickness.", "The cut breaks 9.3 Cu–Si (2.41 to 2.97 Å), 9.3 La–Cu (3.33 Å), 9.3 Sc–Si (2.88 Å), 4.7 La–Sc (3.69 Å), 4.7 La–Si (3.19 Å) and 4.7 Sc–Cu (2.76 Å) bonds per nm², for the two new faces together.", "The slab is bare and stoichiometric. A learned potential (PET-OMat) chose its cut and starting positions, from which r²SCAN relaxed it. A reconstruction may have been missed, and no other thickness was tried."], "caution": "Some of these results are doubtful; see the notes after them.", "values": {"surface_energy_J_per_m2": 1.26, "work_function_eV": 3.6, "tensile_surface_stress_averaged_over_directions_N_per_m": 1.1, "outer_atoms_move_out_from_slab_middle_A": {"Si": -0.18}}, "structure": {"cell": {"a": 4.153, "c": 7.378}, "sites": [["La", "1a", 0, 0, 0], ["Sc", "1b", 0, 0, 0.5], ["Cu", "2d", "1/3", "2/3", 0.3136], ["Si", "2d", "1/3", "2/3", 0.7158]], "relaxed_in": "r²SCAN", "starting_structure": "a calculated one from the Alexandria database", "slab": {"atoms": 30, "thickness_A": 12.9, "surface_cell": {"a": 4.15, "b": 10.3, "gamma": 90.0}}}, "ground_state": {"method": "r²SCAN", "program": "dft", "energy_above_hull_meV_per_atom": 0, "magnetic_order": "none"}, "notes_on_the_results": {"notes": ["Those differ slightly, which adds to the error of any difference between the runs, and can by itself fail a check."]}, "run_times": {"this_property": ["The learned potential PET-OMat, first guess at the structure, which DFT may not use (6 atoms): 7 s on 4 vCPUs (AMD EPYC).", "The learned potential PET-OMat, screening and relaxations of candidate slabs, 3 runs (at most 112 atoms): from 21 s (1 face) to 2.8 min (12 faces) on 16 vCPUs, summing to 3.8 min.", "r²SCAN relaxation in a fixed cell, 3 runs (cell with vacuum, 5 steps): from 45 s (12 atoms, 81 k-points) to 3.0 min (30 atoms, 36 k-points) on 4 vCPUs, summing to 5.4 min.", "r²SCAN relaxation in a fixed cell, 2 runs (cell with vacuum): 34 s (24 atoms, 45 k-points, 5 steps) and 1.8 min (48 atoms, 25 k-points, 6 steps) on 16 vCPUs (Intel Xeon).", "r²SCAN single point, 6 runs: from 10 s (6 atoms, 1,764 k-points) to 6.0 min (30 atoms, 84 k-points, cell with vacuum) on 4 vCPUs, summing to 16 min.", "r²SCAN single point, 3 runs: from 29 s (12 atoms, 1,064 k-points) to 50 s (24 atoms, 112 k-points, cell with vacuum) on 16 vCPUs, summing to 2.1 min.", "r²SCAN single point (24 atoms, 112 k-points, cell with vacuum): 7.7 min on 4 vCPUs (Intel Xeon 6975P-C).", "Together these used 4.1 vCPU-hours.", "These runs were for 5 cuts of its faces together."]}}